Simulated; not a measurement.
{"formula": "Mg2CdTeSe2", "space_group": "Cmc2_1", "property": "barrier to an ion's migration", "of": {"ion": "Mg", "charge": 2, "mechanism": "interstitial", "path": "the easiest"}, "method": {"name": "a search for hops in the learned potential PET-MAD, which gave no path to be calculated in r²SCAN+rVV10", "program": "UPET 0.3.1 and ASE 3.30", "known_error": "For insulators' own interstitials we have compared only four barriers with measurements, and plain r²SCAN was 0.2 to 0.4 eV too low for F in three fluorites, and 0.06 for Ag in AgBr."}, "notes": ["The search ran in the learned potential PET-MAD, in a supercell of 48 atoms that repeats every 10.3 Å, with the crystal's lattice held. The interstitial and its saddles were then relaxed again in a cell of 288 atoms (19.9 Å), whose energies are given. The potential has no notion of charge.", "Within one search, any second potential only recalculates the energies, with no atom moved, and its figures aren't given here.", "The values leave out spin–orbit coupling.", "The remaining notes are on the crystal's structure and ground state.", "The gap in r²SCAN+rVV10 is typically 20 to 30% too narrow, by our tests.", "With spin–orbit coupling a gap in r²SCAN+rVV10 is usually too narrow, so it needn't be nearer the real one than the gap without."], "caution": "Some of these results are doubtful; see the notes after them.", "structure": {"cell": {"a": 13.077, "b": 7.498, "c": 7.064}, "sites": [["Mg", "8b", 0.1778, 0.156, 0], ["Cd", "4a", 0, 0.3163, 0.4743], ["Te", "4a", 0, 0.3206, 0.8734], ["Se", "8b", 0.1733, 0.1613, 0.3641]], "relaxed_in": "r²SCAN+rVV10", "starting_structure": "a calculated one from the Alexandria database"}, "values": {"barrier_eV": null}, "ground_state": {"method": "r²SCAN+rVV10", "program": "dft", "energy_above_hull_meV_per_atom": 57, "magnetic_order": "none"}, "notes_on_the_results": {"notes": ["No barrier is given, since in the learned potential PET-MAD the extra Mg takes a site of Cd and pushes that atom out, which would then move on in its place.", "The interstitial can rest in several forms. The lowest turned up only along one of the paths, and is at (0.00, 0.31, 0.46), with 2 Se at 2.55 to 2.62 Å, 2 Te at 2.85 to 2.89 Å and 1 Cd at 2.99 Å (1 atom of Cd has moved 2.9 Å). Form A, which is 0.05 eV higher, is at (0.00, 0.32, 0.31), with 2 Se at 2.53 to 2.60 Å and 2 Te at 2.81 to 2.95 Å (1 atom of Cd has moved 2.5 Å). Form B, which is 0.19 eV lower, is at (0.00, 0.02, 0.19), with 2 Se at 2.69 Å, 2 Te at 2.86 to 3.05 Å, 2 Cd at 3.17 to 3.29 Å and 4 Mg at 3.12 to 3.55 Å. Form C, which is 0.14 eV lower, is at (0.34, 0.01, 0.67), with 3 Se at 2.69 to 3.12 Å, 2 Te at 2.87 to 3.06 Å, 2 Cd at 3.17 to 3.46 Å and 4 Mg at 3.06 to 3.58 Å. Form D, which is 0.33 eV higher, is at (0.16, 0.17, 0.70), with 3 Se at 2.44 to 2.60 Å, 1 Te at 2.71 Å and 3 Mg at 2.73 to 3.10 Å. Those heights are against the first, which is the lowest in the cell of 48 atoms, but not in a larger one.", "Energies are counted from the interstitial's lowest form. The interstitial's lowest hops are one from form B to form C, in which 2 atoms move together, by 2.87 and 2.76 Å, with its saddle at 0.50 eV (0.71 in the smaller cell); one from form B to form A, of 2.39 Å, at 0.55 eV (0.76 in the smaller cell); one from form C to form C, in which 2 atoms move together, by 2.76 and 2.75 Å, at 0.57 eV (0.81 in the smaller cell); one from form B to form C, in which 2 atoms move together, by 2.87 and 2.75 Å, at 0.57 eV (0.85 in the smaller cell); one from form C to form A, of 2.58 Å, at 0.57 eV (0.77 in the smaller cell). Of 40 candidate hops, 34 were followed to a saddle. The search dropped 3 of the 40 beforehand, for lying over about 5 eV halfway or for sliding to another resting place.", "As the potential relaxes them, without DFT, the hops that it followed to a saddle cross the crystal in the ab plane at 0.57 eV, which fails a check and may be far off. That figure doesn't count as a value. Every barrier, place, length and energy here, but the perfect crystal's, comes from structures that the learned potential relaxed and DFT didn't."]}, "run_times": {"this_property": ["The learned potential PET-MAD, relaxations and nudged elastic bands for an interstitial's hops, then single points of the smaller cell in PET-OMat (49 atoms, at least 34 paths, minima and saddles relaxed again with 289 atoms): 2.0 h on 16 vCPUs (AMD EPYC)."]}}